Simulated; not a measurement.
{"formula": "Cs3Mg2Br5Cl2", "space_group": "I4/mmm", "property": "spin–orbit splittings at the band edges", "method": {"name": "r²SCAN with spin–orbit coupling", "program": "dft", "known_error": "In our tests on 11 semiconductors with no atom heavier than tellurium, r²SCAN's split-off energies were typically 5% under the measured ones (in Carrier and Wei, arXiv:cond-mat/0403409), while its gaps are usually too narrow, and its spin splittings have had only one test against measurement (Sakano et al., arXiv:1205.3005)."}, "notes": ["The bands, and so the gap, were made self-consistent with spin–orbit coupling, with no atom moved.", "The crystal has an inversion, which with time reversal keeps every level twofold, so no band's spins are split.", "Coordinates of k are in the reciprocal axes of the conventional cell.", "The remaining notes are on the crystal's structure and ground state.", "The gap of a halide in r²SCAN+rVV10 is typically 25 to 35% too narrow, by our tests."], "values": {"r²SCAN_gap_without_the_coupling_eV": 4.23, "r²SCAN_gap_with_the_coupling_eV": 4.14, "valence_top_at": "zone-boundary point k = (0.5, 0.5, 0)", "conduction_bottom_at": "Γ", "valence_spin_splitting_meV": 0, "valence_spin_splitting_coefficient_α_eV_Å": 0, "conduction_spin_splitting_meV": 0, "conduction_spin_splitting_coefficient_α_eV_Å": 0}, "structure": {"cell": {"a": 5.335, "c": 27.449}, "sites": [["Cs", "2a", 0, 0, 0], ["Cs", "4e", 0, 0, 0.1858], ["Mg", "4e", 0, 0, 0.4001], ["Br", "2b", 0, 0, 0.5], ["Br", "8g", 0, 0.5, 0.0959], ["Cl", "4e", 0, 0, 0.3109]], "relaxed_in": "r²SCAN+rVV10", "starting_structure": "a calculated one from the Alexandria database"}, "ground_state": {"method": "r²SCAN+rVV10", "program": "dft", "energy_above_hull_meV_per_atom": 39, "magnetic_order": "none"}, "notes_on_the_results": {"notes": ["Without the coupling, neither edge is a threefold level that lies clear of the other bands, so no split-off energy is given."]}, "run_times": {"this_property": ["r²SCAN single point, 2 runs (12 atoms): 10 s (25 k-points) and 14 s (100 k-points) on 4 vCPUs (Intel Xeon).", "r²SCAN single point with band energies, 2 runs (12 atoms, 25 k-points): 9 s (bands at 10 k-points) and 26 s (bands at 29 k-points) on 4 vCPUs (Intel Xeon).", "r²SCAN+SOC single point with band energies (12 atoms, 25 k-points, with a search for the band edges over many further k-points): 13 s on 16 vCPUs (Intel Xeon).", "Together these used 7.4 vCPU-minutes."]}}